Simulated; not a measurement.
{"formula": "Sc2RhPt", "space_group": "Fm-3m", "property": "relaxed structure and formation energy", "method": {"name": "r²SCAN", "program": "our DFT code", "known_error": "On alloys and other crystals with few anions or none in our tests, it missed measured formation enthalpies by 0.05 eV per atom and volumes by 1.5% on average. Its competing phases and elements may have used any of our builds. Put on one zero, their energies agreed within 0.13 meV per atom in nine of ten, but about one magnetic run in fifty ended in another state."}, "notes": ["A learned potential took the relaxation's first steps, and DFT finished it. No distortion of lower symmetry was looked for, except any that an order of spins or orbitals brings, so the crystal may be unstable against one.", "The values with spin–orbit coupling rest on a further run, with no atom moved. All the others leave it out. In our tests on six compounds, our DFT code and VASP differed by 0.01 eV per atom on average in the coupling's effect on the formation energy.", "The hull is built from a list of measured and predicted phases of these elements, in the same method. Most of those were relaxed by a learned potential and then loosely by DFT, which in a few left the potential's cell as it was.", "In our tests the cohesive energies of 22 transition metals missed by 0.4 eV per atom on average, and a compound carries its elements' errors in proportion.", "The states at the Fermi level are averaged over about 0.1 eV.", "The formation energy is relative to hcp Sc (ferromagnetic in r²SCAN, unlike the real metal; the moments lower that metal by about 40 meV per Sc atom), fcc Rh and fcc Pt.", "The relaxed crystal is itself among the listed phases, one from the Materials Project."], "values": {"formation_energy_eV_per_atom": -1.176, "energy_above_hull_meV_per_atom": 21, "cohesive_energy_eV_per_atom": 5.97, "band_gap_eV": 0.0, "states_at_fermi_level_per_eV_per_atom": 0.54, "unenhanced_sommerfeld_coefficient_mJ_per_K2_per_mol_of_atoms": 1.26, "density_g_per_cm3": 9.4, "volume_Å3_per_atom": 17.13, "magnetic_order": "none", "formation_energy_with_spin_orbit_eV_per_atom": -1.164, "band_gap_with_spin_orbit_eV": 0.0, "states_at_fermi_level_with_spin_orbit_per_eV_per_atom": 0.57, "dimensions_of_bonding": 3, "is_polar": false, "nearest_neighbours_Å": {"Sc–Pt": 2.81, "Sc–Rh": 2.81}, "neighbours": {"Sc": "4 Pt at 2.81 Å, 4 Rh at 2.81 Å and 6 Sc at 3.25 Å", "Rh": "8 Sc at 2.81 Å and 6 Pt at 3.25 Å", "Pt": "8 Sc at 2.81 Å and 6 Rh at 3.25 Å"}, "lowest_mixture_of_other_formulas": [{"formula": "ScPt", "space_group": "Cmcm", "share_of_atoms": 0.5, "formation_energy_eV_per_atom": -1.32, "structure_is_from": "OQMD"}, {"formula": "ScRh", "space_group": "Pm-3m", "share_of_atoms": 0.5, "formation_energy_eV_per_atom": -1.075, "structure_is_from": "the Materials Project"}], "energy_above_that_mixture_meV_per_atom": 21}, "structure": {"cell": {"a": 6.496}, "sites": [["Sc", "8c", 0.25, 0.25, 0.25], ["Rh", "4a", 0, 0, 0], ["Pt", "4b", 0.5, 0.5, 0.5]], "relaxed_in": "r²SCAN", "before_relaxation": {"source": "a calculated one from the Alexandria database", "space_group": "Fm-3m", "cell": {"a": 6.529}, "sites": [["Sc", "8c", 0.25, 0.25, 0.25], ["Rh", "4a", 0, 0, 0], ["Pt", "4b", 0.5, 0.5, 0.5]]}}, "notes_on_the_results": {"notes": ["Another structure of this formula, one from Alexandria in space group P4/mmm, lies 6 meV per atom below the crystal. That structure has a formation energy of −1.182 eV per atom and 17.1 Å³ per atom, and is listed with 4 atoms in its primitive cell. On its own mesh of k-points, that structure's gap is zero in r²SCAN.", "The ScPt in the mixture lies 15 meV per atom below a measured form, which is in space group Pm-3m (COD 1523662).", "No lower state came from starting with parallel or opposed spins."]}, "run_times": {"relaxation_and_ground_state": ["The learned potential PET-MAD, first guess at the structure, which DFT may not use (4 atoms): 12 s on 4 vCPUs (AMD EPYC).", "Our DFT code, r²SCAN single point, 7 runs: from 5 s (4 atoms, 8×8×8 k-mesh, light settings) to 13 s (8 atoms, 256 k-points, spin-polarised, light settings) on 4 vCPUs (AMD EPYC), summing to 56 s.", "Our DFT code, r²SCAN relaxation, 2 runs (4 atoms, 4 steps): 9 s (8×8×8 k-mesh) and 14 s (15×15×15 k-mesh) on 4 vCPUs (AMD EPYC).", "Our DFT code, r²SCAN single point with band energies (4 atoms, 9×9×9 k-mesh, bands at 108 k-points): 7 s on 4 vCPUs (AMD EPYC).", "Our DFT code, r²SCAN single point with density of states (4 atoms, 2,000 k-points): 9 s on 4 vCPUs (AMD EPYC).", "Our DFT code, r²SCAN+SOC single point with density of states (4 atoms, 2,000 k-points): 9 s on 16 vCPUs (AMD EPYC).", "Together these used 9.5 vCPU-minutes."]}}